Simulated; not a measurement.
{"formula": "Mg3ZnO4", "space_group": "Cm", "property": "point defect", "of": {"defect": "O vacancy", "site": ["O", "2a", 0.3032, 0, 0.3046]}, "method": {"name": "DD-RSH-CAM supercell at one k-point, with the atoms held where r²SCAN left them after a search in PBEsol, and corrected for its size", "program": "VASP 6.6.1, with our DFT code for the band gap and the permittivities, and pydefect 0.10.1 for the correction", "known_error": "Seven anion vacancies' levels were 0.2 eV from measured ones on average."}, "notes": ["In our tests on nine oxides of Zn, Cd or main-group metals, DD-RSH-CAM's gap was always wider than the measured one, by 0.7 eV on average. So this gap may be too wide, and levels may lie nearer one edge or both than is given.", "The remaining notes are on the crystal's structure and ground state.", "The gap in r²SCAN is typically 20 to 30% too narrow, by our tests."], "caution": "Some of these results are doubtful; see the notes after them.", "structure": {"cell": {"a": 11.656, "b": 3.274, "c": 5.655, "beta": 119}, "sites": [["Mg", "2a", 0, 0, 0], ["Mg", "2a", 0.2488, 0, 0.915], ["Mg", "2a", 0.498, 0, 0.5028], ["Zn", "2a", 0.7461, 0, 0.4172], ["O", "2a", 0.0554, 0, 0.723], ["O", "2a", 0.3032, 0, 0.3046], ["O", "2a", 0.5503, 0, 0.2197], ["O", "2a", 0.8053, 0, 0.8086]], "relaxed_in": "r²SCAN", "starting_structure": "an ordered model of a disordered alloy, made by putting other elements into a structure from the Materials Project or the Crystallography Open Database and relaxing it with the learned potential PET-OMat"}, "values": {"host_band_gap_eV": 6.4, "stable_charges": [2, 1, 0], "further_charges_may_be_stable": true, "transition_levels": [{"charges": "+2/+1", "above_valence_band_eV": 3.69, "below_conduction_band_eV": 2.71}, {"charges": "+1/0", "above_valence_band_eV": 4.0, "below_conduction_band_eV": 2.4}]}, "ground_state": {"method": "r²SCAN", "program": "our DFT code", "energy_above_hull_meV_per_atom": 82, "magnetic_order": "none"}, "notes_on_the_results": {"notes": ["Charges from +2 to 0 were calculated, in a supercell of 72 atoms whose images lie 9.8 Å apart. There, at one mean-value k-point, away from Γ, VASP relaxed eight defect structures with PBEsol, and then, with r²SCAN, the best at each charge that the defect held. A relaxation stops, often at its first step in the second functional, once it is predicted to gain under 4 meV more in the first or 8 meV in the second, and that gain is counted. One that runs out of steps may have up to 50 meV left. The size correction (after Kumagai and Oba) uses a static permittivity of 5.9 to 7.2 by axis. Of three sites it is on the one that is lowest at a charge of +2, by 0.48 and 1.26 eV in PBEsol. Its other charges were started only there, and on another site its levels may differ. Of the four sites that O has, only three were calculated.", "VASP then ran DD-RSH-CAM on three of the defect's structures and on the perfect cell, with the atoms held. Those are the states that were stable in r²SCAN or might become so, and the hybrid hasn't tested any other charge. The valence-band top is the perfect cell's highest level, moved by r²SCAN's step from its k-point to the true top, and the gap of 6.4 eV is DD-RSH-CAM's by our DFT code. DD-RSH-CAM's share of exact exchange falls from 100% at short range to 32% at long range, which is the inverse of the crystal's electronic permittivity, and is half way between at 0.4 Å.", "As the Fermi level rises through the gap, the defect's charge goes from +2 to +1, then 0. (+2/+1) lies 3.69 eV above the valence-band top and 2.71 eV below the conduction-band bottom. (+1/0) lies 4.00 eV above the valence-band top and 2.40 eV below the conduction-band bottom. No negative state was found to be stable in the gap.", "Counting from the valence-band top, the study from r²SCAN's energies, in HSE06's gap of 4.3 eV, has (+2/+1) at 2.20 eV; (+1/0) at 2.31 eV. That puts (+2/+1) 2.12 eV and (+1/0) 2.01 eV below HSE06's conduction-band bottom.", "At a charge of +2, its 2 nearest Mg (at first 1.98 Å away) move by 0.4 to 0.6 Å outwards, and its 2 nearest Zn (at first 1.99 Å away) move about 0.45 Å outwards. At a charge of +1, with one unpaired electron and 48% of the atoms' spin on two Zn and two O, its 2 nearest Mg (at first 1.98 Å away) move by 0.1 to 0.5 Å outwards, and its 2 nearest Zn (at first 1.99 Å away) move about 0.1 Å outwards. At a charge of 0, its 2 nearest Mg (at first 1.98 Å away) move about 0.05 Å outwards, and its 2 nearest Zn (at first 1.99 Å away) move about 0.25 Å inwards.", "No run was made at a negative charge, since the search stops where PBEsol shows no level of the defect's own for more electrons, so such a state isn't ruled out.", "The remaining notes are on the crystal's structure and ground state.", "Another structure of this formula, one from the Materials Project in space group Pm-3m, lies 60 meV per atom below the crystal."]}, "run_times": {"this_property": ["Our DFT code, r²SCAN DFPT permittivity and Born charges with their ground state (8 atoms, 96 k-points, further k-points of its own for the field's response): 8 s on 16 vCPUs (AMD EPYC).", "Our DFT code, RPA@r²SCAN dielectric matrix at one q-point with its ground state (8 atoms, 6 k-points, 847 empty bands, 150 eV screening cutoff): 17 s on 4 vCPUs (AMD EPYC).", "Our DFT code, DD-RSH-CAM single point (8 atoms, 48 k-points): 21 s on 16 vCPUs (AMD EPYC).", "Our DFT code, r²SCAN single point (8 atoms, 96 k-points): 5 s on 4 vCPUs (AMD EPYC).", "Our DFT code, HSE06 single point (8 atoms, 48 k-points): 14 s on 16 vCPUs (AMD EPYC).", "Our DFT code, r²SCAN single point with band energies (8 atoms, 225 k-points, bands at 4 k-points): 7 s on 4 vCPUs (AMD EPYC).", "Our DFT code, r²SCAN DFPT Γ-point phonons, permittivity and Born charges with their ground state (8 atoms, 96 k-points, further k-points of its own for the field's response): 18 s on 16 vCPUs (Intel Xeon).", "pydefect, finite-size charge corrections, 10 runs: 2 to 3 s each on 4 vCPUs, summing to 24 s.", "Its runs, timed or not, include those on the perfect crystal, and the semilocal search for the defect's structures."]}}